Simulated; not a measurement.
{"formula": "GdFe5", "space_group": "P6/mmm", "property": "magnetic ground state among collinear orders", "method": {"name": "r²SCAN", "program": "dft", "known_error": "On metals of V to Ni other than oxides and halides in our tests, it told rightly whether a magnet has a net moment or is an antiferromagnet in 82 of 96, made strong magnets' net moments 14% too large on average, and gave moments to 13 of 22 that have no magnetic order. Its competing phases and elements may have used one too. Put on one zero, their energies agreed within 0.13 meV per atom in nine of ten, but about one magnetic run in fifty ended in another state."}, "notes": ["The moments are spins alone, and a site's is that within a sphere whose radius is about 0.4 of its atom's shortest bond.", "A label such as Fe1 counts that element's sites, in the structure's order.", "Moments that are too large can reverse the polarisation's sign, as they do in iron.", "r²SCAN puts the magnetic metals Cr, Fe and Co too low in energy beside many of their compounds, so one that has been made can seem unstable, most of all where that element is among its competing phases.", "In our tests r²SCAN made most magnetic metals' net moments too large, a few by over half. A weak moment can be several times too large, and even a large one may not be real."], "caution": "Some of these results are doubtful; see the notes after them.", "structure": {"cell": {"a": 5.166, "c": 3.928}, "sites": [["Gd", "1a", 0, 0, 0], ["Fe", "2c", "1/3", "2/3", 0], ["Fe", "3g", 0.5, 0, 0.5]], "relaxed_in": "r²SCAN", "starting_structure": "a calculated one from the Materials Project"}, "values": {"magnetic_order": "ferrimagnetic", "kind_of_order_is_decided_in_this_method": true, "net_moment_μB_per_formula_unit": 5.08, "magnetisation_T": 0.65, "site_moments_μB": {"Gd": -7.41, "Fe1": 2.73, "Fe2": 2.8}, "spin_polarisation_at_fermi_level_percent": -62, "list_of_orders": [{"order": "the ground state's order (spins opposed in none of the Fe1–Fe2 pairs at 2.47 Å and all of the Fe1–Gd pairs at 2.98 Å)", "energy_meV_per_magnetic_atom": -91}, {"order": "parallel spins", "energy_meV_per_magnetic_atom": 0}, {"order": "spins opposed in half of the Fe1–Fe2 pairs at 2.47 Å and all of the Fe1–Gd pairs at 2.98 Å", "energy_meV_per_magnetic_atom": 91}, {"order": "spins opposed in all of the Fe1–Fe2 pairs at 2.47 Å and none of the Fe1–Gd pairs at 2.98 Å", "energy_meV_per_magnetic_atom": 308}]}, "measured": ["Measured: saturation magnetisation 0.45 T (hexagonal, 293 K).", "Measured: saturation moment per atom 0.833 μB (hexagonal)."], "ground_state": {"method": "r²SCAN", "program": "dft", "energy_above_hull_meV_per_atom": 4}, "notes_on_the_results": {"notes": ["By their coarse meshes of k-points, the list's energies can be several meV off.", "The polarisation is averaged over about 0.1 eV, and is negative since it favours the minority spin.", "Spins are parallel out to 2.58 Å, and opposed in all of the Fe1–Gd pairs at 2.98 Å and in all of the Fe2–Gd pairs at 3.24 Å.", "This is the lowest state found from 18 collinear starts. The list's distances and energies, per Gd or Fe atom, are from rougher runs with fewer k-points, on the structure relaxed from parallel spins. With the full k-points, and relaxed only where that promised a gain, this state lies 92 meV per Gd or Fe atom below parallel spins. Relaxing this order promised next to no gain, so its structure is the one to which the parallel start relaxed. The list leaves out further states, from +109 up."]}}